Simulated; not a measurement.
{"formula": "ScHfNi2Sb2", "space_group": "I-42d", "property": "relaxed structure and formation energy", "method": {"name": "r²SCAN", "program": "dft", "known_error": "On compounds other than oxides and halides in our tests, it missed measured formation enthalpies by 0.06 eV per atom and volumes by 1.6% on average. Its competing phases and elements may have used any of our builds. Put on one zero, their energies agreed within 0.13 meV per atom in nine of ten, but about one magnetic run in fifty ended in another state."}, "notes": ["A learned potential took the relaxation's first steps, and DFT finished it. No distortion of lower symmetry was looked for, except any that an order of spins or orbitals brings, so the crystal may be unstable against one.", "The values with spin–orbit coupling rest on a further run, with no atom moved. All the others leave it out.", "The hull is built from a list of measured and predicted phases of these elements, in the same method. Most of those were relaxed by a learned potential and then loosely by DFT, which in a few left the potential's cell as it was.", "In our tests the cohesive energies of 22 transition metals missed by 0.4 eV per atom on average, and a compound carries its elements' errors in proportion.", "The states at the Fermi level are averaged over about 0.1 eV.", "Our list of phases has no other structure of this formula, so none was compared."], "values": {"formation_energy_eV_per_atom": -0.804, "energy_above_hull_meV_per_atom": 14, "cohesive_energy_eV_per_atom": 4.93, "band_gap_eV": 0.0, "states_at_fermi_level_per_eV_per_atom": 0.38, "unenhanced_sommerfeld_coefficient_mJ_per_K2_per_mol_of_atoms": 0.89, "density_g_per_cm3": 8.66, "volume_Å3_per_atom": 18.67, "magnetic_order": "none", "formation_energy_with_spin_orbit_eV_per_atom": -0.8, "band_gap_with_spin_orbit_eV": 0.0, "states_at_fermi_level_with_spin_orbit_per_eV_per_atom": 0.38, "dimensions_of_bonding": 3, "is_polar": false, "nearest_neighbours_Å": {"Hf–Ni": 2.6, "Ni–Sb": 2.62, "Sc–Ni": 2.66}, "neighbours": {"Sc": "4 Ni at 2.66 Å and 6 Sb (2 at 3.01 and 4 at 3.04 Å)", "Hf": "4 Ni at 2.60 Å and 6 Sb (4 at 3.04 and 2 at 3.06 Å)", "Ni": "2 Hf at 2.60 Å, 4 Sb (2 at 2.62 and 2 at 2.64 Å) and 2 Sc at 2.66 Å", "Sb": "4 Ni (2 at 2.62 and 2 at 2.64 Å), 3 Sc (1 at 3.01 and 2 at 3.04 Å) and 3 Hf (2 at 3.04 and 1 at 3.06 Å)"}, "lowest_mixture_of_other_formulas": [{"formula": "ScNiSb", "space_group": "F-43m", "share_of_atoms": 0.5, "formation_energy_eV_per_atom": -0.986, "structure_is_from": "the Materials Project"}, {"formula": "Hf3Ni4Sb4", "space_group": "I-42m", "share_of_atoms": 0.417, "formation_energy_eV_per_atom": -0.67, "structure_is_from": "OQMD"}, {"formula": "Hf6NiSb2", "space_group": "P-62m", "share_of_atoms": 0.068, "formation_energy_eV_per_atom": -0.55, "structure_is_from": "the Materials Project"}, {"formula": "HfNi", "space_group": "Cmcm", "share_of_atoms": 0.015, "formation_energy_eV_per_atom": -0.5, "structure_is_from": "the Materials Project"}], "energy_above_that_mixture_meV_per_atom": 14}, "structure": {"cell": {"a": 6.073, "c": 12.15}, "sites": [["Sc", "4a", 0, 0, 0], ["Hf", "4b", 0, 0, 0.5], ["Ni", "8d", 0.2581, 0.25, 0.125], ["Sb", "8c", 0, 0, 0.2479]], "relaxed_in": "r²SCAN", "before_relaxation": {"source": "a guess, made by putting other elements into another crystal's structure, and relaxing or resizing it with learned potentials", "space_group": "I-42d", "cell": {"a": 6.067, "c": 12.138}, "sites": [["Sc", "4a", 0, 0, 0], ["Hf", "4b", 0, 0, 0.5], ["Ni", "8d", 0.2594, 0.25, 0.125], ["Sb", "8c", 0, 0, 0.2478]]}}, "notes_on_the_results": {"notes": ["The formation energy is relative to hcp Sc (ferromagnetic in r²SCAN, unlike the real metal; the moments lower that metal by about 40 meV per Sc atom), hcp Hf, ferromagnetic fcc Ni and rhombohedral Sb.", "The relaxed crystal is itself among the listed phases, one built by analogy with a form of MgHfNi₂Sb₂.", "No lower state came from starting with parallel spins."]}, "run_times": {"relaxation_and_ground_state": ["The learned potential PET-OMat, first guess at the structure, which DFT may not use (12 atoms): 9 s on 4 vCPUs (AMD EPYC).", "r²SCAN single point, 5 runs (12 atoms): from 15 s (147 k-points, light settings) to 32 s (392 k-points) on 4 vCPUs (AMD EPYC), summing to 2.0 min.", "r²SCAN relaxation (12 atoms, 200 k-points, 4 steps): 14 s on 16 vCPUs (AMD EPYC).", "r²SCAN single point with band energies (12 atoms, 200 k-points, bands at 112 k-points): 16 s on 16 vCPUs (AMD EPYC).", "r²SCAN single point with density of states (12 atoms, 75 k-points, 600-point k-mesh for the density of states): 30 s on 4 vCPUs (AMD EPYC).", "r²SCAN+SOC single point with density of states (12 atoms, 75 k-points, 600-point k-mesh for the density of states): 36 s on 16 vCPUs (AMD EPYC).", "Together these used 28 vCPU-minutes."]}}